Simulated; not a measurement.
{"formula": "Ba2SrGa2Si2", "space_group": "Immm", "property": "optical response and colour of a metal", "method": {"name": "r²SCAN", "program": "dft", "known_error": "In our tests on 21 metals, its reflectance near 633 nm missed the measured one by 4 percentage points in the median, but by 19 to 28 in copper, TiN and AuAl₂, and in an earlier test by 38 in VN."}, "notes": ["The spectrum is that of independent particles, without local fields or spin–orbit coupling. The free electrons' damping isn't calculated, but taken as 0.1 eV. The transitions between bands are smeared by 0.1 eV, and their lifetimes, which would smooth peaks and dips, are left out.", "A reflectance is a flat surface's at normal incidence, and the colour is that of its mirror reflection in daylight. They and ε are means over polarisations. The film is free-standing and has that mean ε, and the sunlight is AM1.5G. The sphere is far smaller than the wavelength, and a value for a range is a mean over photon energy.", "The lowest plasmon is taken as the first energy at which ε₁ rises through zero with an ε₂ under 2, or under 5 if that zero is sharp. The strongest peak of energy loss can lie far higher. Over 8 eV ε₁ often grazes zero, so the plasmon can be many eV wide, and another zero could have counted. Its energy hasn't been tested against measurement."], "structure": {"cell": {"a": 4.223, "b": 4.905, "c": 19.766}, "sites": [["Ba", "4i", 0, 0, 0.1826], ["Sr", "2b", 0, 0.5, 0.5], ["Ga", "4j", 0.5, 0, 0.4385], ["Si", "4i", 0, 0, 0.3708]], "relaxed_in": "r²SCAN", "starting_structure": "a calculated one, made by putting other elements into a structure from the Materials Project or the Crystallography Open Database and relaxing it with the learned potential PET-OMat"}, "values": {"unscreened_plasma_energy_of_free_electrons_eV": 2.25, "least_unscreened_plasma_energy_over_polarisations_eV": 0.72, "polarisation_of_plasmon_and_onset": "along a", "lowest_plasmon_eV": 10.89, "interband_onset_eV": 0.35, "reflectance_percent": {"450 nm": 45, "550 nm": 38, "633 nm": 42, "650 nm": 42}, "permittivity_at_633_nm": {"ε1": 8.2, "ε2": 15}, "interband_ε2": {"0.5 eV": 5.5, "0.75 eV": 9.7, "1 eV": 12, "1.25 eV": 13, "1.5 eV": 12, "2 eV": 14, "3 eV": 14, "5 eV": 6.9}, "colour_CIELAB": {"L*": 70, "a*": 4, "b*": -5, "C*": 6}, "sunlight_absorbed_by_an_opaque_piece_percent": 58, "daylight_through_a_10_nm_film_percent": 33, "width_of_hyperbolic_range_eV": 0.3, "absorption_of_a_small_sphere_in_water_um2_per_um3": {"400 to 700 nm": 12, "700 to 1350 nm": 5.0}, "mean_interband_ε2_from_800_to_2500_nm": 11}, "ground_state": {"method": "r²SCAN", "program": "dft", "energy_above_hull_meV_per_atom": 2, "magnetic_order": "none"}, "notes_on_the_results": {"notes": ["The free electrons' plasma energy is 2.25 eV (3.2 along a, 2.1 along b and 0.7 along c). The plasmon is given for light polarised along a, where the crystal conducts best. That polarisation's ε₁ first rises through zero at 0.68 eV, but with an ε₂ of 5.4 that is too damped to count as a plasmon. The lowest zero that is sharp, or has little loss, is the plasmon at 10.89 eV.", "Up to 8 eV, the mean ε₂ of the transitions between bands has local peaks of 15 at 2.0 eV and 16 at 2.8 eV. For light polarised along a, the ε₂ of the transitions between bands first reaches 1 at 0.35 eV. A clear window, in which it stays under 1 just above the plasmon, is looked for only where the plasmon lies under 5 eV.", "At 633 nm, by axis, ε is 8.5 + 21i along a, 7.7 + 8.9i along b and 8.4 + 15i along c. Depending on the polarisation, it reflects 50% along a, 34% along b and 43% along c, a contrast of 15 points by the unrounded values.", "The absorption of a small sphere of it in water has no strong, clear peak between 0.5 and 5 eV, but rises to 77 μm² per μm³ by 5 eV. The sphere's plasmon needs ε₁ near −3.5 and a small ε₂.", "From 0.3 eV, the lowest energy that is looked at, to 0.60 eV the crystal is hyperbolic: ε₁ is negative for one polarisation and positive for another, and in both larger in size than ε₂. The loss matters least at 0.38 eV, where ε is −46 + 18i along a, −15 + 14i along b and 27 + 8.0i along c. Its upper end is set by the negative ε₁, and just beyond it ε is −5.6 + 6.1i along a."]}, "run_times": {"this_property": ["r²SCAN single point with independent-particle optics (7 atoms, 320 k-points, 160-point k-mesh for the optics, 104 bands, k·p interpolation between the k-points): 90 s on 4 vCPUs (AMD EPYC)."]}}